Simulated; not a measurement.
{"formula": "NaHSO4·H2O", "space_group": "Cc", "property": "surface energy and band edges", "of": {"face": "(1 0 0)", "terminations": ["HO, with H at 0.29 Å beneath it as cut", "O, with O at 0.48 Å and H at 0.73 Å beneath it as cut"]}, "method": {"name": "r²SCAN on a slab", "program": "dft"}, "notes": ["The cut breaks 6.5 Na–O (2.36 to 2.43 Å) bonds per nm², besides 3.2 H···O (1.91 Å) hydrogen bonds, for the two new faces together.", "The slab's two sides differ, so its energy and stress are their means, and any pair of numbers is in the order of the terminations.", "The slab is bare and stoichiometric. A learned potential (PET-OMat) chose its cut.", "The remaining notes are on the crystal's structure and ground state.", "The gap in r²SCAN is typically 20 to 30% too narrow, by our tests."], "caution": "Some of these results are doubtful; see the notes after them.", "values": {"mean_surface_energy_J_per_m2": null, "ionisation_energy_eV": null, "electron_affinity_eV": null}, "structure": {"cell": {"a": 7.78, "b": 7.724, "c": 7.972, "beta": 117.27}, "sites": [["Na", "4a", 0, 0.0269, 0], ["H", "4a", 0.0531, 0.2599, 0.2955], ["H", "4a", 0.342, 0.3016, 0.7125], ["H", "4a", 0.3827, 0.0402, 0.4963], ["S", "4a", 0.0174, 0.3818, 0.7487], ["O", "4a", 0.0895, 0.2417, 0.6767], ["O", "4a", 0.1592, 0.4815, 0.3383], ["O", "4a", 0.3399, 0.0321, 0.0749], ["O", "4a", 0.4291, 0.1797, 0.3651], ["O", "4a", 0.4729, 0.3433, 0.7513]], "relaxed_in": "r²SCAN", "starting_structure": "a measured one from the Crystallography Open Database", "slab": {"atoms": 100, "thickness_A": 17.3, "surface_cell": {"a": 7.72, "b": 7.97, "gamma": 90.0}}}, "ground_state": {"method": "r²SCAN", "program": "dft", "energy_above_hull_meV_per_atom": 0, "magnetic_order": "none"}, "notes_on_the_results": {"notes": ["As cut, the slab has an electric field inside, from a polar cut or from charge that passes between its sides, and it wasn't relaxed. Another termination of this face needn't have one. Such a field tilts a slab's levels, and makes its energy depend on its thickness. So its figures are unreliable, and none is given as a value."], "on_the_method": {"known_error": "None applies, since it gives no value."}}, "run_times": {"this_property": ["The learned potential PET-OMat, first guess at the structure, which DFT may not use (20 atoms): 13 s on 4 vCPUs (AMD EPYC).", "The learned potential PET-OMat, screening and relaxations of candidate slabs, 5 runs (at most 128 atoms): from 3.1 min (1 face) to 13 min (12 faces) on 16 vCPUs (AMD EPYC), summing to 37 min.", "r²SCAN relaxation in a fixed cell, 6 runs (cell with vacuum): from 38 s (60 atoms, 9 k-points, 7 steps) to 1.8 min (120 atoms, 6 k-points, 16 steps) on 16 vCPUs (AMD EPYC), summing to 5.8 min.", "r²SCAN single point, 18 runs: from 17 s (60 atoms, 9 k-points, cell with vacuum) to 5.5 min (120 atoms, 49 k-points, cell with vacuum) on 16 vCPUs (AMD EPYC), summing to 17 min.", "r²SCAN single point, 7 runs: from 14 s (20 atoms, 56 k-points) to 43 s (60 atoms, 4 k-points, cell with vacuum) on 4 vCPUs, summing to 2.8 min.", "r²SCAN single point with band energies, 3 runs (9 k-points, bands at 20 k-points, cell with vacuum): from 64 s (100 atoms) to 88 s (120 atoms) on 16 vCPUs (AMD EPYC), summing to 3.6 min.", "r²SCAN single point with band energies, 2 runs (20 atoms, bands at 1 k-point): 12 s (30 k-points) and 12 s (45 k-points) on 4 vCPUs (AMD EPYC).", "HSE06 single point with band energies (20 atoms, 30 k-points, bands at 1 k-point): 15 s on 16 vCPUs (AMD EPYC).", "HSE06 single point, 3 runs (4 k-points, cell with vacuum): from 23 s (60 atoms) to 50 s (80 atoms) on 16 vCPUs (AMD EPYC), summing to 1.9 min.", "Together these used 18 vCPU-hours.", "These runs were for 8 cuts of its faces together."]}}